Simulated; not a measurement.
{"formula": "YIr2GaSi", "space_group": "P4/nmm", "property": "electric field gradients and quadrupole couplings", "method": {"name": "r²SCAN", "program": "dft", "known_error": "These runs use's own PAW data, which differ from the ground state's."}, "notes": ["The gradients are for atoms at rest. Vzz is the tensor's principal value of largest size. A coupling is the size of eQVzz/h, for the isotope's tabulated quadrupole moment Q (Stone, IAEA, INDC(NDS)-0833, 2021). A site's number counts its element's sites in the structure's order.", "Spin–orbit coupling is left out, which can move the gradients at and beside Ir. In our tests it moved some heavy elements' by next to nothing, and Bi's in Bi₂Se₃ by over half."], "caution": "Some of these results are doubtful; see the notes after them.", "values": {"sites": {"Y": {"Vzz_1e21_V_per_m2": 4.52, "asymmetry": 0.0}, "Ir1": {"Vzz_1e21_V_per_m2": 12.0, "asymmetry": 0.0, "Vzz_axis": "along c", "isotope": "191Ir", "quadrupole_coupling_size_MHz": 236, "highest_NQR_line_MHz": 118}, "Ir2": {"Vzz_1e21_V_per_m2": -12.5, "asymmetry": 0.0, "Vzz_axis": "along c (towards a neighbouring Si)", "isotope": "191Ir", "quadrupole_coupling_size_MHz": 247, "highest_NQR_line_MHz": 123}, "Ga": {"Vzz_1e21_V_per_m2": -3.28, "asymmetry": 0.0, "isotope": "69Ga", "quadrupole_coupling_size_MHz": 13.6, "highest_NQR_line_MHz": 6.79}, "Si": {"Vzz_1e21_V_per_m2": -2.5, "asymmetry": 0.0}}}, "structure": {"origin_choice": 2, "cell": {"a": 4.087, "c": 10.244}, "sites": [["Y", "2c", 0.25, 0.25, 0.2462], ["Ir", "2a", 0.75, 0.25, 0], ["Ir", "2c", 0.25, 0.25, 0.6467], ["Ga", "2b", 0.75, 0.25, 0.5], ["Si", "2c", 0.25, 0.25, 0.8754]], "relaxed_in": "r²SCAN", "starting_structure": "a calculated one, made by putting other elements into a structure from the Materials Project or the Crystallography Open Database and relaxing it with the learned potential PET-OMat"}, "ground_state": {"method": "r²SCAN", "program": "dft", "energy_above_hull_meV_per_atom": 0, "magnetic_order": "none"}, "notes_on_the_results": {"notes": ["By Löwdin's projections in the DFT code, Ir1's d orbitals hold 8.11 electrons, and dxy + dx²−y² − (dxz + dyz)/2 − dz² is −0.20, with z along the axis of Vzz; Ir2's d orbitals hold 8.20 electrons, and dxy + dx²−y² − (dxz + dyz)/2 − dz² is +0.10, with z along the axis of Vzz. These counts move charge from anions to cations, so they compare only between sites with like neighbours, and to about 0.03 electron. A positive imbalance makes Vzz more positive, but uneven p orbitals, which aren't counted, often outweigh it.", "The gradient at Ir1 and Ir2 is less sure than the known error says.", "At Y, Ga and Si, a coarser mesh of k-points may change the gradient by up to a quarter, or by 0.04 × 10²¹ V/m² where it is small."]}, "run_times": {"this_property": ["r²SCAN single point with electric field gradients (10 atoms, 2,312 k-points): 90 s on 4 vCPUs (Intel Xeon).", "r²SCAN single point with electric field gradients on a coarser k-mesh as a check (10 atoms, 1,152 k-points): 58 s on 4 vCPUs (Intel Xeon).", "r²SCAN single point (10 atoms, 576 k-points): 24 s on 4 vCPUs (AMD EPYC).", "Together these used 11 vCPU-minutes."]}}